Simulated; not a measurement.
{"formula": "Sr2Zr3O8", "space_group": "C2/m", "property": "electronic permittivity and Born charges", "method": {"name": "HSE06 perturbation theory, with the ions held, on the structure from r²SCAN", "program": "dft", "known_error": "In our tests of HSE06 on 19 crystals without moments, the electronic permittivity was typically 2% from the measured one, and at worst 35% too low."}, "notes": ["The indices and the reflectance, at normal incidence, hold well below the gap and above the vibrations, and the polarisability is by Clausius and Mossotti's relation. A single permittivity is a mean over directions, and the single index and the reflectance follow from the mean electronic permittivity. The principal indices are listed lowest first, and the birefringence is their spread.", "Tensors have x along a and y in the plane of a and b, and a Born tensor is that of the atom at its site's listed position, with a row for each direction of the field. An element's sites are numbered in the structure's order.", "The structure's stability wasn't tested in HSE06.", "The remaining notes are on the crystal's structure and ground state.", "The gap in r²SCAN is typically 20 to 30% too narrow, by our tests."], "values": {"electronic_permittivity": 3.44, "refractive_index": 1.86, "principal_refractive_indices": [1.747, 1.898, 1.918], "birefringence": 0.171, "reflectance_below_the_gap": 0.09, "electronic_polarisability_Å3_per_formula_unit": 21.5, "electronic_permittivity_tensor": [[3.09, 0, -0.14], [0, 3.68, 0], [-0.14, 0, 3.56]], "born_charges_e": [{"site": "Sr", "mean": 2.56, "tensor": [[3.02, 0, 0.26], [0, 2.26, 0], [0.36, 0, 2.39]]}, {"site": "Zr1", "mean": 4.88, "tensor": [[4.26, 0, -1.6], [0, 4.63, 0], [-2.07, 0, 5.77]]}, {"site": "Zr2", "mean": 4.62, "tensor": [[2.9, 0, -0.21], [0, 6.08, 0], [-0.11, 0, 4.9]]}, {"site": "O1", "mean": -2.46, "tensor": [[-1.74, 0, 0.14], [0, -2.67, 0], [0.18, 0, -2.96]]}, {"site": "O2", "mean": -2.34, "tensor": [[-2.19, 0, 0.45], [0, -3.47, 0], [0.43, 0, -1.37]]}, {"site": "O3", "mean": -2.41, "tensor": [[-2.06, -0.56, 0.08], [-0.61, -2.26, 0.41], [0.09, 0.39, -2.92]]}]}, "structure": {"cell": {"a": 11.857, "b": 6.581, "c": 5.492, "beta": 110.93}, "sites": [["Sr", "4i", 0.2801, 0, 0.842], ["Zr", "2a", 0, 0, 0], ["Zr", "4h", 0, 0.2631, 0.5], ["O", "4i", 0.0966, 0, 0.4079], ["O", "4i", 0.3972, 0, 0.5465], ["O", "8j", 0.1037, 0.2163, 0.8916]], "relaxed_in": "r²SCAN", "starting_structure": "a guess, made by putting other elements into a structure that a learned potential had relaxed, and scaling its cell"}, "ground_state": {"method": "r²SCAN", "program": "dft", "energy_above_hull_meV_per_atom": 62, "magnetic_order": "none"}, "run_times": {"this_property": ["HSE06 single point (13 atoms, 16 k-points): 10 s on 16 vCPUs (AMD EPYC).", "HSE06 DFPT permittivity and Born charges with their ground state (13 atoms, 16 k-points): 3.7 min on 16 vCPUs (AMD EPYC).", "Together these used 62 vCPU-minutes."]}}